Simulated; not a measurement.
{"formula": "Zn3Ta14S24", "space_group": "P1", "property": "relaxed structure and formation energy", "method": {"name": "r²SCAN", "program": "dft", "known_error": "On compounds other than oxides and halides in our tests, it missed measured formation enthalpies by 0.06 eV per atom and volumes by 1.6% on average. Its competing phases and elements may have used any of our builds. Put on one zero, their energies agreed within 0.13 meV per atom in nine of ten, but about one magnetic run in fifty ended in another state."}, "notes": ["A learned potential took the relaxation's first steps, and DFT finished it. No distortion of lower symmetry was looked for, except any that an order of spins or orbitals brings, so the crystal may be unstable against one.", "The values with spin–orbit coupling rest on a further run, with no atom moved. All the others leave it out.", "The hull is built from a list of measured and predicted phases of these elements, in the same method. Most of those were relaxed by a learned potential and then loosely by DFT, which in a few left the potential's cell as it was.", "In our tests the cohesive energies of 22 transition metals missed by 0.4 eV per atom on average, and a compound carries its elements' errors in proportion.", "A label such as Zn1 counts that element's sites, in the structure's order.", "The formation energy is relative to hcp Zn, bcc Ta and orthorhombic S₈.", "Our list of phases has no other structure of this formula, so none was compared."], "caution": "Some of these results are doubtful; see the notes after them.", "structure": {"cell": {"a": 6.67, "b": 8.801, "c": 13.108, "alpha": 92.09, "beta": 97.8, "gamma": 101.48}, "sites": [["Zn", "1a", 0, 0, 0], ["Zn", "1a", 0.1808, 0.6464, 0.0014], ["Zn", "1a", 0.5901, 0.4174, 0.933], ["Ta", "1a", 0.0283, 0.3955, 0.715], ["Ta", "1a", 0.0736, 0.0046, 0.2247], ["Ta", "1a", 0.2016, 0.064, 0.7119], ["Ta", "1a", 0.2342, 0.6767, 0.2298], ["Ta", "1a", 0.3631, 0.7298, 0.7074], ["Ta", "1a", 0.396, 0.34, 0.2249], ["Ta", "1a", 0.52, 0.4019, 0.7114], ["Ta", "1a", 0.5627, 0.0075, 0.2218], ["Ta", "1a", 0.6564, 0.0593, 0.4698], ["Ta", "1a", 0.6913, 0.0632, 0.7145], ["Ta", "1a", 0.7365, 0.678, 0.2277], ["Ta", "1a", 0.8528, 0.724, 0.7087], ["Ta", "1a", 0.8974, 0.3422, 0.2227], ["Ta", "1a", 0.9387, 0.3454, 0.4691], ["S", "1a", 0.0419, 0.6004, 0.5884], ["S", "1a", 0.0492, 0.799, 0.347], ["S", "1a", 0.1189, 0.6334, 0.8292], ["S", "1a", 0.1406, 0.4363, 0.1037], ["S", "1a", 0.2078, 0.4617, 0.3486], ["S", "1a", 0.212, 0.2709, 0.591], ["S", "1a", 0.2761, 0.2923, 0.8367], ["S", "1a", 0.317, 0.1119, 0.1], ["S", "1a", 0.3813, 0.1334, 0.346], ["S", "1a", 0.3858, 0.9435, 0.5867], ["S", "1a", 0.4508, 0.9606, 0.8321], ["S", "1a", 0.483, 0.7747, 0.1037], ["S", "1a", 0.5435, 0.6053, 0.5878], ["S", "1a", 0.5509, 0.8034, 0.349], ["S", "1a", 0.6172, 0.6398, 0.8346], ["S", "1a", 0.6407, 0.4435, 0.1063], ["S", "1a", 0.7053, 0.2799, 0.595], ["S", "1a", 0.7079, 0.4637, 0.3459], ["S", "1a", 0.7879, 0.2958, 0.8365], ["S", "1a", 0.8036, 0.1101, 0.1015], ["S", "1a", 0.885, 0.9415, 0.5921], ["S", "1a", 0.8869, 0.1257, 0.3419], ["S", "1a", 0.9517, 0.9611, 0.8288], ["S", "1a", 0.9703, 0.7687, 0.1005]], "relaxed_in": "r²SCAN", "before_relaxation": {"source": "a guess, made by putting other elements into another crystal's structure, and relaxing or resizing it with learned potentials", "space_group": "P1", "cell": {"a": 6.709, "b": 8.847, "c": 13.067, "alpha": 92.23, "beta": 97.9, "gamma": 101.48}, "sites": [["Zn", "1a", 0, 0, 0], ["Zn", "1a", 0.1841, 0.6431, 0.0019], ["Zn", "1a", 0.5956, 0.4153, 0.9327], ["Ta", "1a", 0.0335, 0.3948, 0.7136], ["Ta", "1a", 0.0771, 0.0031, 0.226], ["Ta", "1a", 0.2075, 0.0641, 0.7109], ["Ta", "1a", 0.235, 0.6769, 0.2295], ["Ta", "1a", 0.3703, 0.7296, 0.7093], ["Ta", "1a", 0.3985, 0.339, 0.2254], ["Ta", "1a", 0.5247, 0.4029, 0.7106], ["Ta", "1a", 0.5636, 0.0071, 0.2226], ["Ta", "1a", 0.6536, 0.0521, 0.4692], ["Ta", "1a", 0.6952, 0.0641, 0.7122], ["Ta", "1a", 0.74, 0.6766, 0.2259], ["Ta", "1a", 0.8568, 0.7249, 0.7101], ["Ta", "1a", 0.8997, 0.3414, 0.224], ["Ta", "1a", 0.949, 0.3518, 0.4682], ["S", "1a", 0.0489, 0.6025, 0.5892], ["S", "1a", 0.0499, 0.7974, 0.3465], ["S", "1a", 0.1229, 0.6322, 0.8292], ["S", "1a", 0.143, 0.4359, 0.1048], ["S", "1a", 0.2117, 0.4628, 0.3485], ["S", "1a", 0.2169, 0.2718, 0.5896], ["S", "1a", 0.2835, 0.2941, 0.835], ["S", "1a", 0.3161, 0.1095, 0.101], ["S", "1a", 0.3844, 0.1322, 0.3473], ["S", "1a", 0.3882, 0.9405, 0.5865], ["S", "1a", 0.4565, 0.9625, 0.831], ["S", "1a", 0.4829, 0.7732, 0.1043], ["S", "1a", 0.5491, 0.6072, 0.5895], ["S", "1a", 0.5535, 0.8013, 0.3487], ["S", "1a", 0.6228, 0.6377, 0.8357], ["S", "1a", 0.6429, 0.4408, 0.1065], ["S", "1a", 0.7053, 0.2802, 0.5889], ["S", "1a", 0.7119, 0.4642, 0.3464], ["S", "1a", 0.7906, 0.2972, 0.8338], ["S", "1a", 0.8083, 0.1076, 0.1041], ["S", "1a", 0.8884, 0.9405, 0.5915], ["S", "1a", 0.8937, 0.1253, 0.3471], ["S", "1a", 0.9566, 0.9638, 0.8279], ["S", "1a", 0.9744, 0.7694, 0.0999]]}}, "values": {"formation_energy_eV_per_atom": -1.178, "energy_above_hull_meV_per_atom": 3, "cohesive_energy_eV_per_atom": 5.73, "band_gap_eV": 0.0, "states_at_fermi_level_per_eV_per_atom": 0.05, "unenhanced_sommerfeld_coefficient_mJ_per_K2_per_mol_of_atoms": 0.11, "density_g_per_cm3": 7.79, "volume_Å3_per_atom": 18.18, "magnetic_order": "none", "formation_energy_with_spin_orbit_eV_per_atom": -1.172, "band_gap_with_spin_orbit_eV": 0.0, "states_at_fermi_level_with_spin_orbit_per_eV_per_atom": 0.04, "dimensions_of_bonding": 3, "is_polar": true, "nearest_neighbours_Å": {"Zn–S": 2.23, "Ta–S": 2.43}, "neighbours": {"Zn1, Zn2 and Zn3": "4 S at 2.23 to 2.46 Å and 1 Ta at 2.87 to 2.96 Å [ZnS₄, with angles of 90 to 128°]", "Ta1, Ta8, Ta10 and Ta13": "6 S at 2.44 to 2.53 Å and 7 Ta at 3.18 to 3.41 Å [TaS₆ trigonal prism]", "Ta2, Ta4 and Ta7": "6 S at 2.44 to 2.60 Å, 1 Zn at 2.87 to 2.96 Å and 6 Ta at 3.24 to 3.41 Å [TaS₆ trigonal prism]", "Ta3, Ta5, Ta6, Ta11 and Ta12": "6 S at 2.45 to 2.51 Å and 6 Ta at 3.24 to 3.41 Å [TaS₆ trigonal prism]", "Ta9 and Ta14": "6 S at 2.43 to 2.63 Å and 1 Ta at 2.83 Å [TaS₆ octahedron, angles 80 to 109°]", "S1, S5, S10 and S14": "4 Ta at 2.48 to 2.63 Å", "S2, S11 and S13": "3 Ta at 2.44 to 2.48 Å", "S3, S4, S7, S8, S12, S15, S16, S19, S20 and S23": "1 Zn at 2.23 to 2.37 Å and 3 Ta at 2.45 to 2.60 Å", "S6, S9, S18 and S21": "4 Ta at 2.45 to 2.53 Å", "S17 and S22": "5 Ta at 2.43 to 2.51 Å", "S24": "2 Zn at 2.41 and 2.46 Å and 3 Ta (1 at 2.48, 1 at 2.51 and 1 at 2.55 Å)"}, "shortest_distances_of_other_pairs_Å": {"Zn–Zn": 3.55}, "lowest_mixture_of_other_formulas": [{"formula": "Ta5S8", "space_group": "P6_3/mmc", "share_of_atoms": 0.863, "formation_energy_eV_per_atom": -1.24, "structure_is_by_analogy": true}, {"formula": "ZnS", "space_group": "F-43m", "share_of_atoms": 0.108, "formation_energy_eV_per_atom": -0.982, "structure_is_from": "the Materials Project"}, {"formula": "TaZn2", "space_group": "P6_3/mmc", "share_of_atoms": 0.029, "formation_energy_eV_per_atom": -0.16, "structure_is_from": "the Materials Project"}], "energy_above_that_mixture_meV_per_atom": 3}, "notes_on_the_results": {"notes": ["The states at the Fermi level are averaged over about 0.1 eV. Its bands overlap so little that this average may be what gives it most of them, so they and the Sommerfeld coefficient are only rough.", "Through their 4 S, Zn1 and Zn2 each share a face with 1 Ta, and corners with 1 Zn (Zn–S–Zn 94°) and 9 Ta. Through its 4 S, Zn3 shares a face with 1 Ta, and corners with 9 Ta. Through its 6 S, each Ta shares faces with 0 to 1 Zn and 0 to 2 Ta, edges with 1 to 6 Ta, and corners with 0 to 4 Zn and 1 to 12 Ta (Ta–S–Ta 127 to 141°).", "The relaxed crystal is itself among the listed phases, one built by analogy with a form of Cu₃Ta₁₄S₂₄.", "No lower state came from starting with parallel or opposed spins. The first, coarse run had moments, which died in the relaxation.", "It has no gap, as the valence and conduction bands overlap, by at least 0.13 eV.", "With spin–orbit coupling it has no gap, as the valence and conduction bands overlap by at least 0.13 eV. Without it there is none, as they overlap by at least 0.13 eV. The two overlaps come from different k-points, so a change in them needn't all be the coupling's.", "Its bands, in r²SCAN, touch or overlap only slightly, and that functional can close a real gap."]}, "run_times": {"relaxation_and_ground_state": ["The learned potential PET-MAD, first guess at the structure, which DFT may not use (41 atoms): 16 s on 4 vCPUs (AMD EPYC).", "r²SCAN single point, 12 runs: from 27 s (41 atoms, 48 k-points, light settings) to 2.6 min (82 atoms, 24 k-points, spin-polarised, light settings) on 16 vCPUs (AMD EPYC), summing to 17 min.", "r²SCAN relaxation, 2 runs (41 atoms, 60 k-points, spin-polarised): 4.2 min (8 steps) and 6.6 min (9 steps) on 16 vCPUs (AMD EPYC).", "r²SCAN single point with band energies, 3 runs (41 atoms, 72 k-points): from 54 s (bands at 15 k-points) to 2.4 min (bands at 164 k-points) on 16 vCPUs (AMD EPYC), summing to 4.3 min.", "r²SCAN single point with density of states (41 atoms, 30 k-points, 240-point k-mesh for the density of states): 83 s on 16 vCPUs (AMD EPYC).", "r²SCAN+SOC single point with density of states (41 atoms, 30 k-points, 240-point k-mesh for the density of states): 6.2 min on 16 vCPUs (AMD EPYC).", "r²SCAN+SOC single point with band energies (41 atoms, 30 k-points, bands at 14 k-points): 2.6 min on 16 vCPUs (AMD EPYC).", "Together these used 11 vCPU-hours."]}}